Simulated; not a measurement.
{"formula": "MoB2O6", "space_group": "Ibam", "property": "relaxed structure and formation energy", "method": {"name": "r²SCAN", "program": "dft", "known_error": "On oxides and halides in our tests, it missed measured formation enthalpies by 0.07 eV per atom and volumes by 1% on average. Its competing phases and elements may have used any of our builds. Put on one zero, their energies agreed within 0.13 meV per atom in nine of ten, but about one magnetic run in fifty ended in another state."}, "notes": ["A learned potential took the relaxation's first steps, and DFT finished it. No distortion of lower symmetry was looked for, except any that an order of spins or orbitals brings, so the crystal may be unstable against one.", "The hull is built from a list of measured and predicted phases of these elements, in the same method. Most of those were relaxed by a learned potential and then loosely by DFT, which in a few left the potential's cell as it was.", "In our tests the cohesive energies of 22 transition metals missed by 0.4 eV per atom on average, and a compound carries its elements' errors in proportion.", "A label such as O1 counts that element's sites, in the structure's order.", "The formation energy is relative to bcc Mo, α-rhombohedral B and O₂ molecules.", "Our list of phases has no other structure of this formula, so none was compared.", "The gap in r²SCAN is typically 20 to 30% too narrow, by our tests."], "values": {"formation_energy_eV_per_atom": -2.237, "energy_above_hull_meV_per_atom": 95, "cohesive_energy_eV_per_atom": 6.13, "band_gap_eV": 2.88, "gap_is_direct": true, "least_direct_gap_eV": 2.88, "density_g_per_cm3": 3.54, "volume_Å3_per_atom": 11.14, "magnetic_order": "none", "dimensions_of_bonding": 3, "is_polar": false, "nearest_neighbours_Å": {"B–O": 1.39, "Mo–O": 1.77}, "neighbours": {"Mo": "4 O at 1.77 Å [MoO₄ tetrahedron]", "B": "4 O (1 at 1.39, 1 at 1.41 and 2 at 1.55 Å)", "O1": "2 B at 1.39 and 1.41 Å (130° apart)", "O2": "1 B at 1.55 Å and 1 Mo at 1.77 Å (B–O–Mo 131°)"}, "lowest_mixture_of_other_formulas": [{"formula": "B2O3", "space_group": "P3_121", "share_of_atoms": 0.556, "formation_energy_eV_per_atom": -2.544, "structure_is_from": "the Materials Project"}, {"formula": "MoO3", "space_group": "P2_1/c", "share_of_atoms": 0.444, "formation_energy_eV_per_atom": -2.069, "structure_is_from": "the Materials Project"}], "energy_above_that_mixture_meV_per_atom": 95}, "structure": {"cell": {"a": 4.384, "b": 10.228, "c": 8.941}, "sites": [["Mo", "4a", 0, 0, 0.25], ["B", "8j", 0.1539, 0.1872, 0], ["O", "8j", 0.1673, 0.7994, 0], ["O", "16k", 0.2355, 0.0983, 0.1349]], "relaxed_in": "r²SCAN", "before_relaxation": {"source": "a calculated one from the Alexandria database", "space_group": "Ibam", "cell": {"a": 4.478, "b": 10.434, "c": 9.057}, "sites": [["Mo", "4a", 0, 0, 0.25], ["B", "8j", 0.1582, 0.1876, 0], ["O", "8j", 0.157, 0.7955, 0], ["O", "16k", 0.2338, 0.0982, 0.1342]]}}, "notes_on_the_results": {"notes": ["Through its 4 O, Mo shares corners with 4 B. Through its 4 O, B shares corners with 2 Mo and 2 B (B–O–B 130°).", "The MoO₃ in the mixture lies 28 meV per atom below a measured form, which is in space group Pnma (COD 9014987).", "No moments survive from a start with parallel spins.", "The band gap is direct, at the zone-boundary point k = (0, 1, 0). The conduction bands are as low at a point near k = (0.34, 0, 0), to within 0.01 eV. Here k is in the reciprocal axes of the conventional cell."]}, "run_times": {"relaxation_and_ground_state": ["The learned potential PET-MAD, first guess at the structure, which DFT may not use (18 atoms): 20 s on 4 vCPUs (AMD EPYC).", "r²SCAN single point (18 atoms, 48 k-points, spin-polarised): 12 s on 4 vCPUs (Intel Xeon).", "r²SCAN single point (18 atoms, 288 k-points): 4 s on 16 vCPUs (AMD EPYC).", "r²SCAN relaxation (18 atoms, 48 k-points, 6 steps): 20 s on 4 vCPUs (Intel Xeon).", "r²SCAN single point with band energies (18 atoms, 48 k-points, bands at 72 k-points): 5 s on 16 vCPUs (AMD EPYC).", "r²SCAN single point with band energies (18 atoms, 48 k-points, bands at 11 k-points): 10 s on 4 vCPUs (Intel Xeon).", "Together these used 6.5 vCPU-minutes."]}}